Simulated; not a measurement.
{"formula": "Ti3SCl7", "space_group": "P3", "property": "relaxed structure and formation energy", "method": {"name": "r²SCAN+U+rVV10 (U = 1.4 eV on Ti)", "program": "dft", "known_error": "On oxides and halides with a U in our tests, it missed measured formation enthalpies by 0.03 eV per atom and volumes by 2% on average. Its competing phases and elements may have used any of our builds. Put on one zero, their energies agreed within 0.13 meV per atom in nine of ten, but about one magnetic run in fifty ended in another state."}, "notes": ["A learned potential took the relaxation's first steps, and DFT finished it. No distortion of lower symmetry was looked for, except any that an order of spins or orbitals brings, so the crystal may be unstable against one.", "The hull is built from a list of measured and predicted phases of these elements, in the same method. Most of those were relaxed by a learned potential and then loosely by DFT, which in a few left the potential's cell as it was.", "The energies of the metals with a U, and of O₂, F₂ and Cl₂, each have a shift that is fitted to measured formation enthalpies.", "A label such as Cl1 counts that element's sites, in the structure's order.", "The formation energy is relative to Ti's fitted energy, orthorhombic S₈ and Cl₂'s fitted energy.", "In our tests on five chlorides and bromides, the gap in r²SCAN with a U was up to 1.5 eV too narrow.", "r²SCAN+U+rVV10 can choose the wrong magnetic order, or give one to a crystal that really has none.", "A U can give moments to a compound with one d electron that really has none, as it does the metal SrVO₃, and VO₂, whose ions really pair.", "With a U, an order of the d orbitals can distort a crystal far more than it really does."], "caution": "Some of these results are doubtful; see the notes after them.", "values": {"formation_energy_eV_per_atom": -1.825, "energy_above_hull_meV_per_atom": 12, "band_gap_eV": 1.51, "gap_is_direct": false, "least_direct_gap_eV": 1.57, "density_g_per_cm3": 2.79, "volume_Å3_per_atom": 22.89, "magnetic_order": "ferromagnetic", "kind_of_order_is_decided_in_this_method": false, "net_moment_μB_per_formula_unit": 3.0, "dimensions_of_bonding": 2, "is_polar": true, "nearest_neighbours_Å": {"Ti–Cl": 2.39, "Ti–S": 2.41}, "neighbours": {"Ti": "5 Cl at 2.39 to 2.57 Å and 1 S at 2.41 Å [TiCl₅S octahedron, angles 84 to 94°]", "S": "3 Ti at 2.41 Å", "Cl1": "3 Ti at 2.57 Å", "Cl2": "2 Ti at 2.42 and 2.47 Å (99° apart)", "Cl3": "2 Ti at 2.39 and 2.46 Å (87° apart)"}, "shortest_distances_of_other_pairs_Å": {"Ti–Ti": 3.35}, "lowest_mixture_of_other_formulas": [{"formula": "TiCl3", "space_group": "P-1", "share_of_atoms": 0.849, "formation_energy_eV_per_atom": -1.898, "structure_is_from": "the Materials Project"}, {"formula": "Ti2S3", "space_group": "Cc", "share_of_atoms": 0.151, "formation_energy_eV_per_atom": -1.496, "structure_is_by_analogy": true}], "energy_above_that_mixture_meV_per_atom": 12}, "structure": {"cell": {"a": 7.054, "c": 5.843}, "sites": [["Ti", "3d", 0.157, 0.3167, 0], ["S", "1a", 0, 0, 0.7553], ["Cl", "1b", "1/3", "2/3", 0.2452], ["Cl", "3d", 0.009, 0.5012, 0.7765], ["Cl", "3d", 0.3252, 0.1711, 0.2446]], "relaxed_in": "r²SCAN+U+rVV10 (U = 1.4 eV on Ti)", "before_relaxation": {"source": "a calculated one, made by putting other elements into a structure from the Materials Project or the Crystallography Open Database and relaxing it with the learned potential PET-OMat", "space_group": "P3m1", "cell": {"a": 6.938, "c": 6.35}, "sites": [["Ti", "3d", 0.1488, 0.8512, 0], ["S", "1a", 0, 0, 0.2429], ["Cl", "1b", "1/3", "2/3", 0.7837], ["Cl", "3d", 0.4969, 0.5031, 0.2017], ["Cl", "3d", 0.8376, 0.1624, 0.7666]]}}, "notes_on_the_results": {"notes": ["Opposed spins lay about as low or lower in the rougher runs, and that order may not have been relaxed in the structure by which parallel spins then gained, so the kind of order isn't decided.", "The crystal's relaxation began in space group P3m1 with 11 atoms in the primitive cell, and didn't keep that symmetry.", "Through its 1 S and 5 Cl, Ti shares edges with 4 Ti.", "The strongest bonds, judged by their lengths, form layers, and the shortest contact between those is S–Cl at 3.58 Å.", "Another structure of this formula, one from Alexandria in space group P3m1, lies 2 meV per atom above the crystal, which counts as a tie, and has nearly the same volume.", "Occupations of the d shells' natural orbitals, out of 1 for each spin, with U = 1.4 eV on Ti: Ti, majority 0.94, 0.29, 0.25, 0.15, 0.11 and minority 0.25, 0.22, 0.10, 0.09, 0.07.", "The electrons with a U may settle in several states, and this is the lowest that a search found in this cell. The orbitals with a U have less symmetry than the starting structure, and the atoms were free to follow.", "The band gap is indirect, from M to A. Both edges of the gap belong to the majority spin. The least direct gap within one spin lies at M."]}, "run_times": {"relaxation_and_ground_state": ["The learned potential PET-MAD, first guess at the structure, which DFT may not use (11 atoms): 10 s on 4 vCPUs (AMD EPYC).", "r²SCAN+U+rVV10 single point, 8 runs: from 6 s (11 atoms, 36 k-points, light settings) to 21 s (22 atoms, 18 k-points, spin-polarised, light settings) on 4 vCPUs (AMD EPYC), summing to 2.0 min.", "r²SCAN+U+rVV10 single point, 33 runs (spin-polarised): from 5 s (11 atoms, 36 k-points, light settings) to 25 s (11 atoms, 180 k-points) on 16 vCPUs (AMD EPYC), summing to 7.1 min.", "r²SCAN+U+rVV10 relaxation, 17 runs (spin-polarised): from 13 s (11 atoms, 48 k-points, 2 steps) to 2.6 min (22 atoms, 144 k-points, 2 steps) on 16 vCPUs (AMD EPYC), summing to 17 min.", "r²SCAN+U+rVV10 search for the lowest filling of the orbitals, 2 runs (spin-polarised, light settings): 2.6 min (11 atoms, 12 k-points) and 8.9 min (22 atoms, 8 k-points) on 4 vCPUs (AMD EPYC).", "r²SCAN+U+rVV10 single point with band energies, 2 runs (11 atoms, 180 k-points, spin-polarised): 45 s (bands at 67 k-points) and 46 s (bands at 148 k-points) on 16 vCPUs (AMD EPYC).", "Together these used 7.7 vCPU-hours."]}}